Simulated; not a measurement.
{"formula": "SrO2", "space_group": "I4/mmm", "property": "relaxed structure and ground state", "method": {"name": "RPBE", "program": "dft", "in_general": "The crystal is relaxed with density functional theory in a plane-wave PAW code, using RPBE, a GGA functional, with spin. DFT starts from a learned potential's guess (PET-MAD or PET-OMat) where that lies near the starting structure, and from the starting structure too where the guess goes far. A few collinear magnetic orders are tried wherever a moment survives, and the relaxation keeps the starting symmetry unless such an order lowers it. All this is at 0 K, for perfectly ordered crystals, without zero-point energy, spin–orbit coupling, a Hubbard U or long-range dispersion forces."}, "values": {"volume_Å3_per_atom": 15.38, "density_g_per_cm3": 4.31, "formation_energy_eV_per_atom": -1.701, "band_gap_eV": 2.99, "least_direct_gap_eV": 3.17, "magnetic_order": "none"}, "structure": {"cell": {"a": 3.593, "c": 7.146}, "sites": [["Sr", "2a", 0, 0, 0], ["O", "4e", 0, 0, 0.3935]], "relaxed_in": "RPBE", "starting_structure": "a measured one from the Crystallography Open Database", "before_relaxation": {"space_group": "I4/mmm", "cell": {"a": 3.55, "c": 6.55}, "sites": [["Sr", "2a", 0, 0, 0], ["O", "4e", 0, 0, 0.397]]}}, "measured": ["Measured at an unlisted temperature: a = 3.550 Å and c = 6.550 Å (Zeitschrift für Kristallographie 92, 344, 1935; COD 1010114). Cells that old were often given in kX units, and so may be 0.2% too short. The relaxed volume is 11.8% larger. In the measured cell, the relaxed fractional coordinates put every atom within 0.03 Å of its measured place."], "notes_on_the_results": {"notes": ["Relaxed SrO₂: space group I4/mmm, 3 atoms in the primitive cell, 15.38 Å³ per atom, 4.31 g/cm³", "Neighbours: Sr has 10 O (8 at 2.65 and 2 at 2.81 Å). O has 1 O at 1.52 Å and 5 Sr (4 at 2.65 and 1 at 2.81 Å). The shortest Sr–Sr distance is 3.59 Å.", "Formation energy: −1.701 eV per atom, from fcc Sr (space group Fm-3m, ferromagnetic in RPBE, unlike the real metal) and O₂ molecules.", "Magnetism: no moments survive from a start with parallel spins.", "Band gap (RPBE): 2.99 eV, indirect, from a point near k = (0.12, 0, 1) to a point near k = (0.02, 0.02, 0.61). The least direct gap is 3.17 eV, at a point near k = (0.01, 0.01, 0.74). Here k is in the reciprocal axes of the conventional cell."]}, "run_times": {"this_calculation": ["RPBE single point, 2 runs (3 atoms): 5 s (200 k-points, spin-polarised) and 5 s (864 k-points) on 4 vCPUs (AMD EPYC).", "RPBE relaxation, 2 runs (3 atoms, 200 k-points): 4 s (2 steps) and 6 s (7 steps) on 4 vCPUs (AMD EPYC).", "RPBE single point with band energies, 3 runs (3 atoms, 200 k-points): from 3 s (bands at 29 k-points) to 4 s (bands at 11 k-points) on 4 vCPUs (AMD EPYC), summing to 11 s.", "Together these used 2.1 vCPU-minutes."]}}